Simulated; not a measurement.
{"formula": "C30H22Co2N4O10", "space_group": "P-1", "property": "band gap and magnetic moments under pressure", "method": {"name": "r²SCAN+rVV10, from cells of slightly less and more volume with the shape and atoms relaxed, at 0 K", "program": "dft", "known_error": "In our tests of r²SCAN on nine mostly stiff crystals without moments, the gap's dE/d ln V was on average 1.0 eV from the measured one and its dE/dP 7 meV per GPa, though a soft crystal's error per GPa can be many times that, and those tests say nothing of a magnet's slopes."}, "notes": ["Its molecules, chains or layers are only weakly bound to one another, so the modulus, and any slope per GPa, is rough.", "The remaining notes are on the crystal's structure and ground state.", "Without a U, the gap in r²SCAN+rVV10 of a compound with moments on an open d shell can be several times too narrow.", "r²SCAN+rVV10 can choose the wrong magnetic order, or give one to a crystal that really has none."], "caution": "Some of these results are doubtful; see the notes after them.", "structure": {"cell": {"a": 7.38, "b": 8.815, "c": 10.623, "alpha": 79.4, "beta": 74.11, "gamma": 76.17}, "sites": [["N", "2i", 0.1324, 0.4488, 0.1939], ["N", "2i", 0.2794, 0.691, 0.0766], ["H", "2i", -0.0034, 0.0983, 0.2671], ["H", "2i", 0.0124, 0.3284, 0.3705], ["H", "2i", 0.1016, 0.1108, 0.0218], ["H", "2i", 0.1663, 1.0077, 0.4938], ["H", "2i", 0.2384, 0.4217, 0.4726], ["H", "2i", 0.2458, 0.3334, 0.8912], ["H", "2i", 0.3298, 0.9027, 0.0968], ["H", "2i", 0.3626, 0.5321, 0.7969], ["H", "2i", 0.4141, 0.5131, 0.4011], ["H", "2i", 0.445, 0.9788, 0.8533], ["H", "2i", 0.4721, 0.7827, 0.7021], ["Co", "2i", 0.1661, 0.6413, 0.2723], ["C", "2i", 0.0545, 0.1975, 0.2076], ["C", "2i", 0.0633, 0.3241, 0.2648], ["C", "2i", 0.116, 0.2028, 0.0712], ["C", "2i", 0.1754, 0.2061, 0.6495], ["C", "2i", 0.194, 0.3289, -0.0026], ["C", "2i", 0.2024, 0.4496, 0.0627], ["C", "2i", 0.2825, 0.5888, 0.9956], ["C", "2i", 0.3125, 1.0059, 0.4969], ["C", "2i", 0.3384, 0.826, 0.0256], ["C", "2i", 0.3484, 0.1054, 0.5709], ["C", "2i", 0.3549, 0.6178, 0.8601], ["C", "2i", 0.4039, 0.8661, 0.8912], ["C", "2i", 0.4156, 0.7585, 0.8075], ["C", "2i", 0.4164, 0.7877, 0.3554], ["C", "2i", 0.4611, 0.9004, 0.4267], ["O", "2i", 0.0989, 0.3379, 0.5929], ["O", "2i", 0.0949, 0.1523, 0.7621], ["O", "2i", 0.2455, 0.8111, 0.3417], ["O", "2i", 0.3154, 0.467, 0.3873], ["O", "2i", 0.4511, 0.3246, 0.6828]], "relaxed_in": "r²SCAN+rVV10", "starting_structure": "a measured one from the Crystallography Open Database"}, "values": {"gap_slope_with_pressure_meV_per_GPa": null, "gap_slope_with_log_volume_eV": null, "least_direct_gap_slope_with_log_volume_eV": null, "log_moment_slope_with_log_volume": 0.05, "hydrostatic_bulk_modulus_GPa": 18.1}, "ground_state": {"method": "r²SCAN+rVV10", "program": "dft", "energy_above_hull_meV_per_atom": 189, "band_gap_eV": 1.76, "magnetic_order": "antiferromagnetic"}, "notes_on_the_results": {"notes": ["With 2% less and more volume (steps of 0.02 in ln V), and the shape and atoms relaxed, in the same magnetic order, the pressure changes by +0.38 and −0.34 GPa, which is a bulk modulus of 18.1 GPa. Each 1% of volume changes a by 0.42%, b by 0.28% and c by 0.29%, and the angles too.", "The r²SCAN+rVV10 gap changes by +21 meV when squeezed and by −12 meV when stretched. Those make no single slope. The squeezed side alone gives a dE/d ln V of −1.07 eV and the stretched side −0.59, and neither counts as a result.", "The least direct gap changes by +23 meV when squeezed and by −12 meV when stretched. Those make no single slope. The squeezed side alone gives a dE/d ln V of −1.14 eV and the stretched side −0.61, and neither counts as a result.", "The integral of the spin density's size, which is 0.09 μB per atom, changes by −0.07% when squeezed and by +0.12% when stretched, so d ln m/d ln V is 0.05."]}, "run_times": {"this_property": ["r²SCAN+rVV10 relaxation in a fixed cell, 11 runs (68 atoms, 60 k-points, spin-polarised): from 2.1 min (1 step) to 21 min (10 steps) on 16 vCPUs, summing to 1.8 h.", "r²SCAN+rVV10 single point with band energies, 3 runs (68 atoms, 60 k-points, bands at 38 k-points, spin-polarised): 2.7 to 5.3 min each on 16 vCPUs (Intel Xeon), summing to 13 min.", "Together these used 32 vCPU-hours."]}}